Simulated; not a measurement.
{"formula": "NiU2O6", "space_group": "P321", "property": "magnetic ordering temperature, exchange couplings and magnons", "method": {"name": "r²SCAN+U (U = 2.4 eV on Ni and 1 eV on uranium) fit to collinear orders' energies, with a classical Monte Carlo", "program": "The DFT code and UppASD 6.0.2", "known_error": "On oxides and fluorides with a U it was mostly too low, and came within a quarter of the measured ordering temperature for 7 of 9 in our first test but only 1 of 11 in a second, where it gave 0.1 to 2 times the measured one, and it was far too high for a ferromagnetic iodide."}, "notes": ["The couplings are from the energies of collinear orders, with the relaxed crystal held. 24 runs were made, in cells of up to 54 atoms. The k-meshes have 16 to 36 points.", "The Curie–Weiss temperature is much rougher than an ordering temperature, and can have the wrong sign where couplings compete.", "With a U the couplings and magnons may still be too strong. Classical spins order too low, which can hide that in the temperature.", "An element's sites are numbered as they come in the structure.", "The remaining notes are on the crystal's structure and ground state.", "The ground state's moments on uranium are the spins alone, without the orbital moments that spin–orbit coupling brings. The real moments on uranium, and their order, may be quite different, or they may vanish.", "In our tests on oxides, the gap in r²SCAN with a U missed measured ones by 0.5 eV on average, and was about as often too wide as too narrow.", "With spin–orbit coupling a gap in r²SCAN+U is usually too narrow, so it needn't be nearer the real one than the gap without.", "r²SCAN+U can choose the wrong magnetic order, or give one to a crystal that really has none."], "structure": {"cell": {"a": 9.066, "c": 5.031}, "sites": [["Ni", "1a", 0, 0, 0], ["Ni", "2d", "1/3", "2/3", 0.4958], ["U", "3e", 0.356, 0, 0], ["U", "3f", 0.6904, 0, 0.5], ["O", "6g", 0.097, 0.2209, 0.224], ["O", "6g", 0.1136, 0.5695, 0.2658], ["O", "6g", 0.2208, 0.4468, 0.7272]], "relaxed_in": "r²SCAN+U (U = 2.4 eV on Ni and 1 eV on uranium)", "starting_structure": "a calculated one from the Materials Project"}, "values": {"curie_temperature_K": null}, "measured": ["The measured magnetic order is antiferromagnetic, by magnetic susceptibility and specific heat, at low temperature (Hinatsu et al., Journal of Nuclear Materials, 2009).", "The measured Néel temperature is 35.3 K, by magnetic susceptibility and specific heat (Hinatsu et al., Journal of Nuclear Materials, 2009).", "A real order can be non-collinear, or repeat over a longer distance than any of the few arrangements that are calculated."], "ground_state": {"method": "r²SCAN+U", "program": "dft", "energy_above_hull_meV_per_atom": 0, "magnetic_order": "ferrimagnetic"}, "notes_on_the_results": {"notes": ["Because of the f moments of U, none of the figures below is given as a value.", "They are fitted to E = −Σ J e·e over pairs of unit vectors, so a positive J favours parallel spins. There are 16 couplings, out to 5.4 Å, which take in those of longer bonds. Of the couplings, 7 are too small to tell from none, and taken as none. The fit misses the energies by 0.10 meV per spin, where those energies span 9.1 meV per spin. So large a misfit could hide weak couplings that matter, so the results are rough. The spins are Ni1 2.0, Ni2 2.0, U1 1.0 and U2 1.0 μB, by the orders' net moments. Spin–orbit coupling is left out, and the functional describes the f moments of U badly, so what follows may be far from the truth.", "The chief couplings in meV, each with the first atom's number of such neighbours and how their spins lie: Ni2–U2 −1.25 (3 at 3.14 Å, opposed); Ni1–U1 −1.06 (3 at 3.23 Å, opposed); Ni1–U2 +0.23 (6 at 3.77 Å, parallel); Ni2–U1 +2.70 (3 at 3.84 Å, parallel), +0.79 (3 at 3.87 Å, parallel); U1–U2 −0.93 (6 at 3.94 Å, opposed); Ni2–Ni2 −0.48 (2 at 5.03 Å, parallel).", "All of one atom's couplings add up to: Ni1 +4.58, Ni2 +13.3, U1 +13.6, U2 +8.53 meV. In such a sum each counts as positive where it favours this order. In the model, parallel spins lie 6.1 meV per spin above this order, with the structure held.", "In the model this order is stable against every small turn, so no spiral, canting or other order lies lower.", "In a classical Monte Carlo (UppASD) it orders at 32 K, against 45 K in mean field. The Curie–Weiss temperature is +1.2 K. In a ferrimagnet the Curie–Weiss temperature describes only the susceptibility far above the transition, and says little about the transition itself.", "Magnons, by UppASD's linear spin-wave theory without anisotropy: their band is 33 meV wide, and the stiffness D of ħω = Dq² is 204 meV Å². That is an exchange stiffness A of 0.46 pJ/m.", "With the same couplings, quantum spins that all had one S would have mean-field and Curie–Weiss temperatures (S + 1)/S times as large as these classical ones. But the model's moments differ in size, and if the real spins do too, no such factor holds."]}, "run_times": {"this_property": ["r²SCAN+U single point, 8 runs (27 atoms, 36 k-points, spin-polarised): 2.6 to 3.6 min each on 4 vCPUs (AMD EPYC), summing to 23 min.", "r²SCAN+U single point, 16 runs (spin-polarised): from 81 s (27 atoms, 36 k-points) to 5.5 min (54 atoms, 18 k-points) on 16 vCPUs (AMD EPYC), summing to 53 min.", "UppASD, classical Heisenberg Monte Carlo temperature scan with the model's ground state and spin waves (9 spins and 47 couplings per cell, supercells of some thousands of spins): 15 s on 16 vCPUs (Intel Xeon).", "Together these used 16 vCPU-hours."]}}